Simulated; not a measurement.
{"formula": "Cs2Sn2SeS2", "space_group": "C2/m", "property": "effective masses", "method": {"name": "r²SCAN+rVV10 without spin–orbit coupling or phonons, as the bare bands' conductivity masses, averaged over each edge's carriers at 300 K", "program": "The DFT code and BoltzTraP2 26.3.1", "known_error": "In our tests against HSE06 with spin–orbit coupling, r²SCAN's mean masses were 8% off for the electrons of 12 semiconductors and 13% off for the holes of nine, which were mostly too light."}, "notes": ["A carrier's mass is the harmonic mean over directions.", "The distance to the next band is the least at one k-point, among the states within 0.1 eV of the edge.", "Coordinates of k are in the reciprocal axes of the conventional cell."], "caution": "The crystal's structure or ground state is in some doubt; see the notes after the results.", "structure": {"cell": {"a": 13.615, "b": 3.99, "c": 10.055, "beta": 122.24}, "sites": [["Cs", "4i", 0.4452, 0, 0.6655], ["Sn", "4i", 0.2284, 0, 0.1198], ["Se", "2a", 0, 0, 0], ["S", "4i", 0.1962, 0, 0.6797]], "relaxed_in": "r²SCAN+rVV10", "starting_structure": "a calculated one from the Alexandria database"}, "values": {"electron_mass_mₑ": 1.5, "electron_masses_by_direction_mₑ": {"along b": 1.0, "along a": 1.3, "normal to the ab plane": 4.3}, "electron_density_of_states_mass_mₑ": 3.3, "effective_density_of_conduction_states_at_300_K_per_cm3": 1.5e+20, "conduction_bottom_at": "zone-boundary point k = (1, 0, 0)", "distance_to_the_next_conduction_band_eV": 0.56, "hole_mass_mₑ": 0.57, "hole_masses_by_direction_mₑ": {"along b": 0.39, "along a": 0.57, "normal to the ab plane": 1.1}, "hole_density_of_states_mass_mₑ": 0.96, "effective_density_of_valence_states_at_300_K_per_cm3": 2.3e+19, "valence_top_at": "near k = (0, 0.11, 0)", "distance_to_the_next_valence_band_eV": 0.69}, "ground_state": {"method": "r²SCAN+rVV10", "program": "dft", "energy_above_hull_meV_per_atom": 59, "magnetic_order": "none"}, "notes_on_the_results": {"notes": ["The remaining notes are on the crystal's structure and ground state.", "At its size, the gap in r²SCAN+rVV10 is typically 20 to 40% too narrow, by our tests, and can be under half the real one."]}, "run_times": {"this_property": ["r²SCAN+rVV10 single point with band energies, 6 runs (7 atoms, 108 k-points): from 6 s (bands at 290 k-points) to 15 s (bands at 320 k-points) on 16 vCPUs (Intel Xeon), summing to 70 s.", "BoltzTraP2, band interpolation and Boltzmann transport (7 atoms, 2 bands, 642 irreducible k-points): 33 s on 4 vCPUs (AMD EPYC).", "Together these used 21 vCPU-minutes."]}}